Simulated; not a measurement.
{"formula": "Mn3PtO8", "space_group": "R-3m", "property": "refractive index and optical absorption", "method": {"name": "r²SCAN+U+rVV10 by independent particles, moved to HSE06's gap, without excitons, local fields, phonons or spin–orbit coupling", "program": "dft", "known_error": "We have no test on magnets, and in our tests on 54 other crystals with direct gaps over 1.2 eV, it missed the refractive index measured below the gap by 3% on average."}, "notes": ["In a magnet one shift for all transitions is crude, and those within an ion's own shell, which colour many such crystals, are missing. Local fields would lower the index and the absorption most for light polarised perpendicular to its layers. In our tests on four layered semiconductors, that index less the one within the layers was 0.2 to 0.6 too high, so a large birefringence may be half the real one, and a small one many times too small or of the wrong sign. If p, d or f levels of Pt form a band edge, spin–orbit coupling mixes them, which can brighten a weak or forbidden transition, though not one that parity forbids.", "Spin–orbit coupling, which is left out, narrows the band gap by an estimated 0.11 eV, and may move the onsets by as much.", "The onsets share the error of HSE06's gap. In our tests on 44 magnetic insulators of 3d metals, HSE06 missed the measured gap, mostly an edge of absorption, by 0.7 eV on average, and was usually too wide.", "Coordinates of k are in the reciprocal axes of the conventional cell.", "The remaining notes are on the crystal's structure and ground state.", "In our tests on oxides, the gap in r²SCAN with a U missed measured ones by 0.5 eV on average, and was about as often too wide as too narrow.", "With spin–orbit coupling a gap in r²SCAN+U+rVV10 is usually too narrow, so it needn't be nearer the real one than the gap without.", "r²SCAN+U+rVV10 can choose the wrong magnetic order, or give one to a crystal that really has none."], "caution": "The crystal's structure or ground state is in some doubt; see the notes after the results.", "structure": {"cell": {"a": 5.857, "c": 13.121}, "sites": [["Mn", "9d", 0.5, 0, 0.5], ["Pt", "3b", 0, 0, 0.5], ["O", "6c", 0, 0, 0.2385], ["O", "18h", 0.1597, 0.8403, 0.0939]], "relaxed_in": "r²SCAN+U+rVV10 (U = 1.7 eV on Mn)", "starting_structure": "a calculated one from the Alexandria database"}, "values": {"refractive_index_at_long_wavelengths": 2.54, "electronic_permittivity": 6.46, "refractive_index_at_589_nm": 2.73, "refractive_index_at_589_nm_by_polarisation": {"across c": 2.93, "along c": 2.27}, "birefringence_at_long_wavelengths": 0.563, "birefringence_at_589_nm": 0.654, "abbe_number": null, "onset_of_direct_absorption_at_1_per_μm_eV": 2.62, "onset_above_band_gap_eV": 0.01, "onset_of_direct_absorption_at_10_per_μm_eV": 3.25, "direct_absorption_at_589_nm_per_μm": 0, "efficiency_of_an_ideal_solar_cell_0.5_μm_thick_by_direct_absorption_percent": 9.6}, "ground_state": {"method": "r²SCAN+U+rVV10", "program": "dft", "energy_above_hull_meV_per_atom": 98, "magnetic_order": "ferromagnetic", "kind_of_order_is_decided_in_this_method": false}, "notes_on_the_results": {"notes": ["Every transition is moved up by 1.19 eV, which makes the least direct gap 2.62 eV, as in HSE06. That is also its band gap, to within 0.02 eV.", "The transition across r²SCAN+U+rVV10's least direct gap, at the zone-boundary point k = (0, 0.5, 1), is weak: its Kane energy 2|p|²/m is 0.26 eV, as a mean over polarisations (0.16 across c and 0.47 along c). The first transition at that point whose mean Kane energy is 1 eV or more lies 1.46 eV higher.", "The polarisations' onsets lie close together: their spread, from where one reaches 1 per μm to where all do, is 0.04 eV.", "Up to 10 eV, the mean ε₂, smoothed, has peaks of 7.4 at 4.3 eV, 9.0 at 6.1 eV and 9.6 at 6.6 eV.", "The mean index rises by 0.2060 from 656 to 486 nm, for an Abbe number of 8.4, which doesn't count, since the crystal absorbs at or near those wavelengths.", "Sunlight (AM1.5G) offers 4.9 mA/cm² above the band gap of 2.61 eV, of which a film 500 nm thick on a mirror, with no reflection at its front, absorbs 4.5. With only the radiative loss of a perfect absorber with that gap, a film's efficiency would be 9.6%.", "The remaining notes are on the crystal's structure and ground state.", "The magnetic order is undecided, since the lowest states are too close to rank with confidence.", "The gap depends on the order: in r²SCAN+U+rVV10 and on the same k-points, another state, with opposed spins and no net moment, has a gap that is 0.33 eV wider."]}, "run_times": {"this_property": ["HSE06 single point with band energies (12 atoms, 4×4×4 k-mesh, bands at 1 k-point, spin-polarised): 49 s on 16 vCPUs (AMD EPYC).", "r²SCAN+U+rVV10 single point with independent-particle optics, 2 runs (12 atoms, 400 k-points, spin-polarised): 23 s (1 k-point for the optics, 36 empty bands) and 1.8 min (52 empty bands) on 16 vCPUs (AMD EPYC).", "Together these used 48 vCPU-minutes."]}}